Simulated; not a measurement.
{"material": "amorphous Sn₆₃Ga₂₇Zn₁₀ oxide", "nominal_atomic_percent": {"Ga": 9.76, "O": 63.83, "Sn": 22.78, "Zn": 3.62}, "how_its_cells_were_made": "The learned potential PET-MAD-S 1.6 cooled 6 melts of about 101 atoms (starting temperature 3100 to 3500 K) at 67 to 78 K/ps, with its pressure corrected to DFT's, to 45% of their starting temperature, and then to 300 K in a few ps. VASP, in r²SCAN+rVV10 without spin, then relaxed each glass's atoms and volume at 0 K. Springs kept the hot anions from pairing. So fast a quench leaves more disorder than a real glass has, and the composition may really crystallise or unmix.", "cell": "Number 2 of 6. One cell's values scatter about the glass's.", "atoms_in_the_cell": {"Ga": 10, "O": 64, "Sn": 23, "Zn": 3}, "structure": {"method": "A learned potential's quench, last relaxed in r²SCAN+rVV10 by our DFT code.", "cubic_cell_side_angstrom": 10.657, "positions_angstrom": {"Ga": [[4.15, 4.69, 0.65], [2.87, 9.58, 1.08], [0.07, 2.82, 7.2], [4.92, 10.57, 6.24], [3.13, 1.44, 8.57], [9.38, 9.37, 8.31], [6.22, 3.24, 3.8], [0.32, 0.24, 2.35], [7.12, 3.16, 10.02], [7.47, 0.88, 6.37]], "O": [[5.14, 4.71, 3.6], [2.75, 5.06, 10.16], [9.62, 0.73, 1.11], [2.08, 5.4, 6.36], [1.07, 7.1, 8.26], [6.77, 1.42, 0.12], [6.78, 6.06, 9.71], [9.13, 1.59, 6.13], [3.51, 3.2, 1.55], [7.57, 10.2, 2.46], [0.17, 9.47, 7.03], [4.68, 6.42, 1.04], [10.27, 5.61, 0.44], [8.08, 9.83, 7.08], [4.34, 10.6, 1.71], [3.91, 3.06, 8.26], [1.27, 3.72, 8.36], [8.61, 3.73, 0.27], [2.37, 3.45, 4.25], [4.18, 6.98, 4.66], [9.09, 9.16, 4.8], [4.14, 10.0, 4.52], [9.09, 6.82, 6.42], [3.68, 10.46, 7.72], [10.62, 9.06, 2.6], [10.39, 3.83, 2.85], [7.19, 7.55, 4.11], [4.15, 1.7, 5.78], [3.24, 8.93, 9.95], [6.79, 2.83, 5.49], [8.91, 0.09, 9.42], [0.98, 1.63, 6.1], [7.96, 3.74, 3.34], [6.04, 1.14, 7.5], [2.65, 8.41, 2.6], [0.29, 9.25, 9.53], [7.03, 3.81, 8.26], [6.67, 6.54, 6.74], [1.45, 0.01, 0.83], [4.01, 6.54, 8.51], [2.89, 8.24, 6.62], [5.58, 3.62, 0.25], [1.58, 10.25, 4.75], [9.77, 5.21, 8.45], [9.94, 1.06, 3.8], [5.68, 1.74, 2.89], [6.55, 10.59, 5.04], [1.09, 7.26, 4.64], [9.68, 6.58, 2.87], [8.83, 7.69, 8.93], [7.16, 6.03, 1.86], [0.85, 2.76, 0.44], [6.38, 9.26, 10.21], [4.07, 1.0, 10.05], [10.16, 4.11, 5.9], [9.9, 2.32, 8.82], [5.62, 8.8, 6.64], [1.37, 7.51, 0.56], [1.74, 1.44, 2.88], [1.5, 0.66, 8.66], [5.66, 8.37, 2.22], [4.53, 4.83, 6.5], [8.46, 8.32, 0.88], [2.11, 5.43, 2.44]], "Sn": [[7.91, 10.43, 0.45], [6.58, 7.44, 0.42], [7.93, 5.87, 8.13], [10.47, 3.95, 9.89], [5.59, 6.59, 3.13], [5.69, 10.27, 3.2], [1.92, 9.21, 8.2], [8.88, 4.95, 1.9], [10.53, 7.27, 9.93], [1.0, 7.1, 2.51], [7.57, 8.28, 5.93], [4.68, 7.03, 6.73], [8.72, 8.45, 2.93], [0.32, 6.26, 6.39], [2.69, 8.56, 4.63], [4.88, 1.8, 0.99], [2.48, 1.52, 4.75], [5.51, 3.09, 7.0], [2.92, 4.85, 8.13], [10.37, 10.62, 5.47], [1.66, 3.44, 2.29], [0.13, 0.83, 10.12], [9.47, 2.93, 4.43]], "Zn": [[4.89, 10.01, 9.34], [3.14, 7.0, 10.35], [3.35, 4.97, 4.74]]}}, "density": {"method": "The volume that VASP's r²SCAN+rVV10 gave after the learned potential's quench.", "known_error": "It was 4% from the measured density (root mean square) in 45 oxide glasses and dense films.", "g_per_cm3": 6.38}, "thermal_conductivity": {"method": "Calculated by the harmonic theory of Allen and Feldman, in r²SCAN+rVV10 without spin, by our plane-wave PAW DFT code. That relaxed the cell's atoms again at its volume, to 0.003 eV/Å, and found its force constants by perturbation theory, at 500 eV and Γ. They were interpolated to 4×4×4 wavevectors, with the long-ranged forces of the Born charges. A mode's diffusivity sums its couplings to the others by the heat flux, and we gave that sum's delta function a Gaussian's standard deviation of 1.1 meV, which is four spacings of the lower half of the modes. The modes have Bose–Einstein statistics, and the structure is frozen at every temperature. Anharmonicity, the long free paths of sound waves, any electrons' heat and a film's interfaces are left out.", "known_error": "It usually reads low, and it failed its check on films. For about 55 bulk oxide glasses at room temperature, it gave a median 0.8 of the measured value, and 0.65 to 1.1 for eight in ten. About a quarter of those were measured as diffusivities, which we multiplied by our own heat capacities. For 19 oxide and nitride films the median was 0.8 too, but that range was 0.5 to 1.6, and it predicted the changes between one laboratory's films no better than assuming none. In–Zn and In–Ga–Zn oxides read 0.45 to 0.75, and no oxide of Hf or Zr could be checked. Other temperatures are nearly unchecked, and the cold values can be much lower still, as Si₃N₄'s was at 100 K.", "at_300_k_w_per_m_k": 0.863, "along_x_y_and_z_at_300_k_w_per_m_k": [0.878, 0.858, 0.853], "by_temperature_w_per_m_k": {"100 K": 0.458, "150 K": 0.618, "200 K": 0.729, "250 K": 0.807, "300 K": 0.863, "400 K": 0.932, "500 K": 0.97, "600 K": 0.993}}, "dielectric_response": {"method": "Perturbation theory in r²SCAN+rVV10 by our DFT code, on a shifted 2×2×2 mesh, with the ions' part from the harmonic modes at Γ. One soft mode can dominate that part in a cell.", "known_error": "These weren't themselves checked against measurements. In 356 oxide cells both constants were a median 2% above those of a method in VASP, whose static constant erred by about 25% against measured oxides. That one was 1.6 to 1.8 times too high for five of nine films with much La or Zr, and only 0.4 to 0.6 of the four highest measured constants, those of Nb₂O₅, SrTa₂O₆, LaLuO₃ and a bismuth borate.", "electronic_dielectric_constant": 4.22, "static_dielectric_constant": 16.3, "mean_born_charges_e": {"Ga": 3.08, "O": -2.08, "Sn": 4.14, "Zn": 2.29}}, "run_times": ["r²SCAN+rVV10 relaxation, perturbation theory with a field and Allen–Feldman sums in our DFT code (100 atoms): 529 s on 16 vCPUs (AMD EPYC)."]}